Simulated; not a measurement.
{"conductor": "Cu (fcc)", "boundary": "Σ9 (221)[1-10] symmetric tilt boundary", "disorientation_deg": 38.9, "guest": "S", "series": ["The resistance that guests add to the Σ9 (221)[1-10] symmetric tilt boundary of Cu (fcc)", "The resistance that S adds to conductors' grain boundaries"], "method": "Landauer transmission at zero bias between two semi-infinite perfect crystals, from plane-wave PAW DFT in our DFT code, in r²SCAN, PBEsol and LAK (the meta-GGA of Lebeda, Aschebrock and Kümmel), all on one structure. The junction's potential comes from a slab of 80 atoms, with about 15 Å or more of each crystal, k-points that span 38 Å or more, a Gaussian smearing of 0.1 eV and no search for lower electronic states. The program then solved that slab again with Fermi–Dirac occupations at 300 K, on k-points that it chose for an error of 1% in the resistance (360 inequivalent ones in r²SCAN, where the table of runs counts the first run's). Each crystal's potential comes from a bulk run of its own. The plane waves fade out smoothly around 450 eV in r²SCAN, 360 eV in PBEsol and 570 eV in LAK. The conductance per area, G, is averaged over the electrons' energies at 300 K, with the atoms at rest, and is summed over 746 inequivalent k-points in r²SCAN, which the program refined. With G₁ and G₂ the perfect crystals' ballistic conductances, the specific resistance is 1/G − (1/G₁ + 1/G₂)/2, a formula that takes the arriving electrons' directions to be randomised. 1 fΩ m² is 10⁻¹⁵ Ω m². Those sizes and methods are of the cell with 5.21 guests per nm². The clean boundary has the same cutoffs, in its own repeat.", "structure_found_by": "The clean boundary is flat, ordered and at 0 K. 1,177 trials on interatomic potentials, ranked by the learned potential PET-MAD, proposed its forms. r²SCAN relaxed the best in a periodic bicrystal, whose boundaries are about 12 Å apart, and this is the lowest that ended soundly, or the simplest that ties with it. It was then set between two perfect crystals at r²SCAN's lattice, which were held at the offset of that bicrystal's grains, and r²SCAN relaxed the 18 Å between them again, in a slab with about 7 Å or more of each. At 1.3 guests per nm², a learned potential proposed the guest's sites, r²SCAN relaxed 7 of them, and the lowest sound one was taken. Each denser cell starts from that site in a smaller repeat, with no new search, so it needn't be the lowest form at its coverage, and whether it would form wasn't calculated. Every cell was relaxed as a bicrystal with guests at one of its two boundaries, whose grains could part and slide, and then between perfect crystals as the clean one was. The guests are an ordered array, and not a random one. The dilute guest had no moment over 0.1 μB, so no cell has spin.", "tests": "On 15 ordered grain boundaries in 11 conductors, 25 Å of each crystal in the slab changed the resistance by at most 0.5%. Relaxing a region about 10 Å thicker around each of those boundaries changed its resistance by at most 2%. As a second code, SIESTA with TBtrans repeated 200 of our smaller ordered boundaries in PBEsol, on the same structures and by the same formula. Of those, 95 had a guest, and 183 were drawn at random. It gave no result on 2 more. Our DFT code's whole resistance differed from SIESTA's by a median 1.3%, and by at most 20%. In seven null tests, in which the guest was the host's own atom in a shaken supercell, the resistance came within 1.5% of the clean boundary's, and our margin for a real change is twice that. Without the refined run, what the guests add in the main method moved by a median 0.2% of the clean boundary's resistance, and by at most 3%, in 51 cells of 19 cases. A null test at copper's coherent twin was then 3.6% off, so without that run the margin is 7% at a boundary that reflects under a tenth.", "lab_check": "We found no usable measurement of what a known amount of an impurity adds to a boundary's resistance. On elemental metals' clean boundaries this method missed its lab check, as in earlier studies, since real polycrystals resisted up to several times as much.", "the_dilute_site": {"about": "In r²SCAN, PBEsol and RPBE, on r²SCAN's structures, scaled to each method's lattice, at a fixed length and at 0 K. A negative energy favours the boundary over the guest's lowest site in the bulk. In 20 tests, twice the area moved such an energy by about 0.04 eV on average (3 to 6% of the mean size), and by 0.2 eV at most. The lab check above isn't of these energies.", "sort": "in place of Cu", "distance_from_the_boundary's_plane_A": 0.5, "segregation_energy_eV": {"r²SCAN": -0.75, "PBEsol": -0.69, "RPBE": -0.6}}, "by_coverage": [{"guests_per_nm2": 1.3, "guests'_spacing_along_their_rows_and_between_those_A": [9.1, 8.4], "doubts": ["Some of these results are doubtful; see the notes after them."], "results": {"r²SCAN": {"specific_resistance_fOhm_m2": 0.396, "conductance_per_fOhm_m2": 0.7853, "perfect_crystal's_ballistic_conductance_per_fOhm_m2": 1.14, "percent_of_channels_reflected": 31.1, "program's_estimate_of_the_k_sum's_error_in_the_conductance_percent": 0.6}, "PBEsol": {"specific_resistance_fOhm_m2": 0.381, "conductance_per_fOhm_m2": 0.7951, "perfect_crystal's_ballistic_conductance_per_fOhm_m2": 1.14, "percent_of_channels_reflected": 30.3, "program's_estimate_of_the_k_sum's_error_in_the_conductance_percent": 0.6}, "LAK": {"specific_resistance_fOhm_m2": 0.411, "conductance_per_fOhm_m2": 0.7754, "perfect_crystal's_ballistic_conductance_per_fOhm_m2": 1.14, "percent_of_channels_reflected": 31.9, "program's_estimate_of_the_k_sum's_error_in_the_conductance_percent": 0.6}}, "clean_boundary's_specific_resistance_fOhm_m2": {"r²SCAN": 0.248, "PBEsol": 0.245, "LAK": 0.253}, "added_resistance_fOhm_m2": {"r²SCAN": 0.147, "PBEsol": 0.135, "LAK": 0.158}, "added_as_percent_of_the_clean": {"r²SCAN": 59, "PBEsol": 55, "LAK": 62}, "agreement": "All 3 methods with a value have it raise the resistance, by 55% to 62%.", "in_r²SCAN": {"guest's_neighbours_within_1.25_times_its_shortest_bonds_A": {"Cu": [2.35, 2.39, 2.39, 2.48, 2.48, 2.49, 2.57, 2.57, 2.59, 2.59]}, "widening_over_the_clean_boundary_A": 0.02, "grains'_slide_from_the_start_A": 0.03, "largest_change_in_a_distance_under_3.5_A_from_the_start_A": 0.03, "guest's_Bader_charge_e": -0.8}, "notes_on_the_results": {"doubts": ["In LAK this cell or the clean one lacks the second, refined self-consistent run, so their difference is less sure."]}}, {"guests_per_nm2": 2.61, "guests'_spacing_along_their_rows_and_between_those_A": [5.1, 7.6], "results": {"r²SCAN": {"specific_resistance_fOhm_m2": 0.512, "conductance_per_fOhm_m2": 0.7193, "perfect_crystal's_ballistic_conductance_per_fOhm_m2": 1.14, "percent_of_channels_reflected": 36.8, "program's_estimate_of_the_k_sum's_error_in_the_conductance_percent": 0.4}, "PBEsol": {"specific_resistance_fOhm_m2": 0.484, "conductance_per_fOhm_m2": 0.7345, "perfect_crystal's_ballistic_conductance_per_fOhm_m2": 1.14, "percent_of_channels_reflected": 35.6, "program's_estimate_of_the_k_sum's_error_in_the_conductance_percent": 0.3}, "LAK": {"specific_resistance_fOhm_m2": 0.538, "conductance_per_fOhm_m2": 0.7056, "perfect_crystal's_ballistic_conductance_per_fOhm_m2": 1.14, "percent_of_channels_reflected": 37.9, "program's_estimate_of_the_k_sum's_error_in_the_conductance_percent": 0.5}}, "clean_boundary's_specific_resistance_fOhm_m2": {"r²SCAN": 0.248, "PBEsol": 0.245, "LAK": 0.253}, "added_resistance_fOhm_m2": {"r²SCAN": 0.264, "PBEsol": 0.239, "LAK": 0.284}, "added_as_percent_of_the_clean": {"r²SCAN": 106, "PBEsol": 97, "LAK": 112}, "agreement": "All 3 methods with a value have it raise the resistance, by 97% to 112%.", "in_r²SCAN": {"guest's_neighbours_within_1.25_times_its_shortest_bonds_A": {"Cu": [2.36, 2.38, 2.38, 2.48, 2.48, 2.51, 2.53, 2.53, 2.57, 2.57]}, "widening_over_the_clean_boundary_A": 0.04, "grains'_slide_from_the_start_A": 0.04, "largest_change_in_a_distance_under_3.5_A_from_the_start_A": 0.1, "guest's_Bader_charge_e": -0.79}}, {"guests_per_nm2": 5.21, "guests'_spacing_along_their_rows_and_between_those_A": [2.5, 7.6], "results": {"r²SCAN": {"specific_resistance_fOhm_m2": 0.764, "conductance_per_fOhm_m2": 0.609, "perfect_crystal's_ballistic_conductance_per_fOhm_m2": 1.14, "percent_of_channels_reflected": 46.5, "program's_estimate_of_the_k_sum's_error_in_the_conductance_percent": 0.4}, "PBEsol": {"specific_resistance_fOhm_m2": 0.712, "conductance_per_fOhm_m2": 0.6289, "perfect_crystal's_ballistic_conductance_per_fOhm_m2": 1.14, "percent_of_channels_reflected": 44.8, "program's_estimate_of_the_k_sum's_error_in_the_conductance_percent": 0.5}, "LAK": {"specific_resistance_fOhm_m2": 0.817, "conductance_per_fOhm_m2": 0.5896, "perfect_crystal's_ballistic_conductance_per_fOhm_m2": 1.14, "percent_of_channels_reflected": 48.1, "program's_estimate_of_the_k_sum's_error_in_the_conductance_percent": 0.5}}, "clean_boundary's_specific_resistance_fOhm_m2": {"r²SCAN": 0.248, "PBEsol": 0.245, "LAK": 0.253}, "added_resistance_fOhm_m2": {"r²SCAN": 0.516, "PBEsol": 0.467, "LAK": 0.563}, "added_as_percent_of_the_clean": {"r²SCAN": 208, "PBEsol": 190, "LAK": 222}, "agreement": "All 3 methods with a value have it raise the resistance, by 190% to 222%.", "in_r²SCAN": {"guest's_neighbours_within_1.25_times_its_shortest_bonds_A": {"Cu": [2.31, 2.42, 2.43, 2.44, 2.48, 2.5, 2.67, 2.7], "S": [2.53, 2.53]}, "widening_over_the_clean_boundary_A": 0.11, "grains'_slide_from_the_start_A": 0.31, "largest_change_in_a_distance_under_3.5_A_from_the_start_A": 0.37, "guest's_Bader_charge_e": -0.63}}], "the_boundary": {"about": "In r²SCAN, for the clean boundary in the periodic bicrystal. A bond joins atoms within 3.05 Å. An atom is disturbed if its neighbours lie, as a root mean square, over a tenth of the shortest bond from their places in either grain.", "lattice_constants_A": [3.576, 3.576, 3.576], "energy_J_m2": 0.876, "excess_volume_A3_per_A2": 0.25, "repeat's_area_A2": 19.2, "the_boundary's_plane_is": "a glide plane", "disturbed_atoms_per_nm2": 41.7, "net_bonds_missing_per_nm2": 31.3, "shortest_distances_A": {"bicrystal": {"Cu–Cu": 2.36}, "bulk": {"Cu–Cu": 2.53}}}, "structure_at_5.21_guests_per_nm2": {"guest's_place_among_the_atoms_between_counted_from_0": 14, "repeat_in_the_plane_A": [[2.5284, 0.0, 0.0], [0.0, 7.5851, 0.0]], "lower_crystal": {"fills_the_heights_below_A": 3.109, "vectors_A": [[-2.5284, 0.0, 0.0], [0.0, -7.5851, 0.0], [1.2642, 2.107, 0.5959]], "atoms_A": [["Cu", 0.003, 6.729, 6.387]]}, "atoms_between_A": [["Cu", 1.268, 3.782, 3.408], ["Cu", 0.004, 5.891, 4.004], ["Cu", 1.268, 0.408, 4.607], ["Cu", 0.004, 2.519, 5.191], ["Cu", 1.269, 4.629, 5.791], ["Cu", 0.005, 6.723, 6.401], ["Cu", 1.27, 1.251, 6.981], ["Cu", 0.005, 3.373, 7.568], ["Cu", 1.271, 5.469, 8.201], ["Cu", 0.007, 7.577, 8.786], ["Cu", 1.268, 2.085, 9.307], ["Cu", 0.008, 4.26, 9.993], ["Cu", 1.274, 6.358, 10.589], ["Cu", 0.003, 0.818, 11.272], ["S", 1.256, 2.856, 11.618], ["Cu", 0.019, 6.453, 12.738], ["Cu", 1.284, 4.385, 13.352], ["Cu", 0.029, 2.191, 13.889], ["Cu", 1.288, 0.124, 14.475], ["Cu", 0.023, 5.609, 15.105], ["Cu", 1.29, 3.48, 15.68], ["Cu", 0.025, 1.372, 16.262], ["Cu", 1.289, 6.856, 16.887], ["Cu", 0.026, 4.743, 17.473], ["Cu", 1.291, 2.634, 18.061], ["Cu", 0.027, 0.535, 18.66], ["Cu", 1.292, 6.007, 19.263], ["Cu", 0.028, 3.897, 19.855], ["Cu", 1.292, 1.792, 20.453], ["Cu", 0.029, 7.272, 21.047]], "upper_crystal": {"fills_the_heights_above_A": 21.348, "vectors_A": [[2.5284, 0.0, 0.0], [0.0, 7.5851, 0.0], [-1.2642, -2.107, 0.5959]], "atoms_A": [["Cu", 0.029, 0.525, 18.666]]}}, "run_times": ["r²SCAN relaxation between two leads, in our DFT code, 4 runs (54 to 216 atoms): 12 to 27 s each on one H200.", "r²SCAN relaxation of a bicrystal and its third vector, in our DFT code, 4 runs (80 to 160 atoms): 10 to 13 s each on one H200.", "r²SCAN transmission in our DFT code, 4 runs (80 to 320 atoms): 91 to 5,192 s each on one H200.", "PBEsol transmission in our DFT code, 4 runs (80 to 320 atoms): 63 to 7,104 s each on one H200.", "transmission in our DFT code, with no result as it passed its time limit: 7,204 s on one H200.", "LAK transmission in our DFT code, in which at least one calculation stopped for want of memory: 221 s on 32 vCPUs (AMD EPYC).", "LAK transmission in our DFT code, 4 runs (80 to 320 atoms): 90 to 2,830 s each on one H200.", "r²SCAN relaxation of a bicrystal and its third vector, in our DFT code, 2 runs (40 atoms): 14 to 61 s each on 16 vCPUs (AMD EPYC)."]}